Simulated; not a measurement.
{"formula": "Mo(SO4)2", "space_group": "P-1", "property": "magnetic ground state among collinear orders", "method": {"name": "r²SCAN+U+rVV10 (U = 2.7 eV on Mo)", "program": "dft", "known_error": "On oxides and halides with a U in our tests, it told rightly whether a magnet has a net moment or is an antiferromagnet in 158 of 184, missed measured ordered moments by 0.3 μB on average, and gave an order to 10 of 11 that really have none. Its competing phases and elements may have used any of our builds. Put on one zero, their energies agreed within 0.13 meV per atom in nine of ten, but about one magnetic run in fifty ended in another state."}, "notes": ["The moments are spins alone, and a site's is that within a sphere whose radius is about 0.4 of its atom's shortest bond. That holds only a third to three quarters of a 4d or 5d ion's spin.", "With a U, an order of the d orbitals can distort a crystal far more than it really does."], "caution": "Some of these results are doubtful; see the notes after them.", "values": {"magnetic_order": "ferromagnetic", "kind_of_order_is_decided_in_this_method": false, "net_moment_μB_per_formula_unit": 2.0, "magnetisation_T": 0.16, "site_moments_μB": {"Mo": 1.18}, "list_of_orders": [{"order": "parallel spins", "energy_meV_per_magnetic_atom": 0}, {"order": "spins opposed in none of the Mo–Mo pairs at 4.74 Å, none at 5.68 Å and all at 5.85 Å", "energy_meV_per_magnetic_atom": 0.1}, {"order": "spins opposed in none of the Mo–Mo pairs at 4.74 Å, all at 5.68 Å and none at 5.85 Å", "energy_meV_per_magnetic_atom": 0.2}, {"order": "spins opposed in none of the Mo–Mo pairs at 4.74 Å, all at 5.68 Å and all at 5.85 Å", "energy_meV_per_magnetic_atom": 0.2}, {"order": "spins opposed in all of the Mo–Mo pairs at 4.74 Å, none at 5.68 Å and none at 5.85 Å", "energy_meV_per_magnetic_atom": 14.1}]}, "structure": {"cell": {"a": 4.739, "b": 5.677, "c": 5.852, "alpha": 66.71, "beta": 80.95, "gamma": 81.1}, "sites": [["Mo", "1a", 0, 0, 0], ["S", "2i", 0.3355, 0.1943, 0.2029], ["O", "2i", 0.2197, 0.3006, 0.9454], ["O", "2i", 0.2211, 0.9353, 0.3111], ["O", "2i", 0.2527, 0.3565, 0.339], ["O", "2i", 0.3432, 0.8486, 0.8365]], "relaxed_in": "r²SCAN+U+rVV10 (U = 2.7 eV on Mo)", "starting_structure": "a calculated one from the Alexandria database"}, "ground_state": {"method": "r²SCAN+U+rVV10", "program": "dft", "energy_above_hull_meV_per_atom": 31}, "notes_on_the_results": {"notes": ["By their coarse meshes of k-points, the list's energies can be several meV off.", "The crystal's relaxation began in space group C2/m with 11 atoms in the primitive cell, and didn't keep that symmetry.", "The magnetic order is undecided, since the lowest states are too close to rank with confidence. One of them has opposed spins and no net moment, and the values are for another.", "This is the lowest state found from 14 collinear starts. The list's distances and energies, per Mo, are from rougher runs with fewer k-points, on the structure relaxed from parallel spins. With the full k-points, and relaxed only where that promised a gain, the best other state lies 0.1 meV per Mo higher. The gap depends on the order: in r²SCAN+U+rVV10 and on the same k-points, another state, with opposed spins and no net moment, has a gap that is 0.06 eV wider. In the rougher runs, an opposed order at +0.2 meV per Mo has a gap in r²SCAN+U+rVV10 that is 0.12 eV wider than parallel spins'. The list leaves out further states, from +7.0 up.", "The electrons with a U may settle in several states, and this is the lowest that a search found in this cell. The orbitals with a U have less symmetry than the starting structure, and the atoms were free to follow. A run that starts from free atoms' orbitals, with high parallel spins, ends instead in another insulating state. That lies 14 meV per atom above the lowest state that a search of the orbitals finds, with both on a starting guess that a learned potential had relaxed and DFT hadn't.", "The gap in r²SCAN+U+rVV10 may be too narrow, but a U on Mo or W can also open a gap in a crystal that is really a metal."]}}